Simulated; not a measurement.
{"formula": "Lu2SiO5", "space_group": "P2_1/c", "property": "point defect", "of": {"defect": "interstitial Lu"}, "method": {"name": "r²SCAN supercell at one k-point, searched from several starting structures in PBEsol, corrected for its size, and set against HSE06's band edges", "program": "VASP 6.6.1, with our DFT code for the band edges and the permittivity, and pydefect 0.10.1 for the correction"}, "notes": ["Charges from +3 to −1 were calculated, in a supercell of 128 atoms whose images lie 12.1 Å apart. There, at one mean-value k-point, away from Γ, VASP relaxed 14 defect structures with PBEsol, and then, with r²SCAN, the best at each charge that the defect held. A relaxation stops, often at its first step in the second functional, once it is predicted to gain under 4 meV more in the first or 8 meV in the second, and that gain is counted. One that runs out of steps may have up to 50 meV left. The size correction (after Kumagai and Oba) uses a static permittivity of 10.6 to 12.7 by axis.", "The remaining notes are on the crystal's structure and ground state.", "A real form can lie above another if it is made at high pressure or temperature. DFT can also misrank two forms, as r²SCAN puts rutile above anatase, and hcp Co above bcc.", "The gap in r²SCAN is typically 20 to 30% too narrow, by our tests."], "caution": "Some of these results are doubtful; see the notes after them.", "values": {"host_band_gap_eV": 6.35, "stable_charges": [3, 2, 1, 0], "transition_levels": [{"charges": "+3/+2", "above_valence_band_eV": 4.07, "below_conduction_band_eV": 2.28}, {"charges": "+2/+1", "above_valence_band_eV": 5.11, "below_conduction_band_eV": 1.24}, {"charges": "+1/0", "above_valence_band_eV": 5.57, "below_conduction_band_eV": 0.78}], "formation_energy_with_fermi_level_at_valence_band_top_eV": {"+3": -5.97, "+2": -1.9, "+1": 3.2, "0": 8.77, "-1": 15.77}, "formation_energy_with_fermi_level_in_mid_gap_eV": 3.55, "growth_for_these_energies": {"favours_the_defect": "most", "chemical_potentials_from_elements_at_0_K_eV": {"Lu": -2.47}, "in_equilibrium_with": ["the phases into which the crystal would decompose, in its place", "elemental Si", "solid Lu₂O₃ from the Materials Project", "solid Lu₆Si₄O₁₇ (structure by analogy)"]}, "opposite_growth": {"chemical_potentials_from_elements_at_0_K_eV": {"Lu": -8.0}, "in_equilibrium_with": ["the phases into which the crystal would decompose, in its place", "O₂ gas at 1000 K and 1 bar", "solid Lu₂O₃ from the Materials Project"], "adds_to_formation_energy_eV": 5.53}, "unpaired_electrons": {"+3": 0, "+2": 1, "+1": 0, "0": 1}, "capture_of_a_carrier": {"charge_before": 2, "captures": "hole", "zero_phonon_line_eV": 4.07, "relaxation_energy_eV": 1.3, "mean_phonon_energy_meV": 51, "huang_rhys_factor": null, "classical_barrier_to_nonradiative_capture_eV": 1.48, "emission_peak_if_radiative_eV": 2.77, "emission_width_at_300_K_eV": 0.7}}, "structure": {"cell": {"a": 9.044, "b": 6.636, "c": 6.609, "beta": 101.55}, "sites": [["Lu", "4e", 0.0328, 0.1187, 0.2296], ["Lu", "4e", 0.3557, 0.141, 0.0082], ["Si", "4e", 0.2978, 0.5966, 0.0002], ["O", "4e", 0.1081, 0.1216, 0.925], ["O", "4e", 0.1152, 0.6455, 0.9769], ["O", "4e", 0.2884, 0.0599, 0.3023], ["O", "4e", 0.3565, 0.0632, 0.6842], ["O", "4e", 0.3993, 0.704, 0.5031]], "relaxed_in": "r²SCAN", "starting_structure": "a measured one from the Crystallography Open Database"}, "ground_state": {"method": "r²SCAN", "program": "our DFT code", "energy_above_hull_meV_per_atom": 19, "magnetic_order": "none"}, "notes_on_the_results": {"notes": ["Aligned by the mean electrostatic potential, HSE06's valence-band top lies 0.83 eV below r²SCAN's, and its conduction-band bottom 0.29 eV above r²SCAN's, whose gap is 5.22 eV with the supercell's settings. Unless it is said below, a deep level stays put while those edges move, so its depth changes by that edge's shift.", "At a charge of +3, it has 5 O at 1.99 to 2.39 Å, and one Si atom has moved 1.4 Å away from it. At a charge of +2, with one unpaired electron and 76% of the atoms' spin on two Lu, it has 5 O at 2.00 to 2.37 Å, and one Si atom has moved 1.5 Å away from it. At a charge of +1, it has 5 O at 2.12 to 2.46 Å, and one Lu atom has moved 1.2 Å away from it. At a charge of 0, with one unpaired electron and 60% of the atoms' spin on two Lu, it has 7 O at 2.13 to 2.57 Å, and one Lu atom has moved 1.2 Å away from it.", "At a charge of −1 it or the atoms near it can rearrange, but the best such structure that was found misses being stable by 0.64 eV where it comes nearest: it has 5 O at 2.20 to 2.40 Å and 2 Si at 2.62 to 2.66 Å, and one O atom has moved 1.4 Å off its site.", "These energies put the crystal 8 meV per atom above its competing phases of other formulas, which is within the functional's error, so it is taken as level with them, which narrows the chemical potentials' range or fixes them. From its element at 0 K, whatever else that would form, it costs 2.47 eV less.", "At a charge of +2 the defect can capture a hole from the valence-band top, which frees 4.07 eV. The atoms then move, by 6.7 amu^½ Å in mass-weighted distance, and give 1.30 eV to phonons, so the emission peaks at 2.77 eV. Of that relaxation, 0.43 eV is the correction for the cell's size, mostly for the ions' polarisation beyond it. The motion and its forces are only those within the cell. By the forces that set off that motion, the phonons' mean energy is 51 meV, and so the Huang–Rhys factor is 25. That makes the band 0.61 eV wide at half its height in the cold, and 0.70 eV at 300 K. The two states' parabolas cross 1.5 eV up, which is the classical barrier to capture without light. Any error in HSE06's gap passes into these energies. Stiff modes rule the phonons' mean energy, and far softer ones the atoms' motion, so that Huang–Rhys factor can't be trusted. The hole is taken from its band's edge, though by this method it first traps itself in this crystal, by 0.69 eV, which would lower the zero-phonon line by as much. In our tests in GaN, this method's emission peaks were 0.15 to 0.9 eV too low.", "O₂ is taken as no richer than at 1000 K and 1 bar, and all else is at 0 K. With the Fermi level less than 1.99 eV above the valence-band top its energy is below zero, so it would form until it had pushed the Fermi level back.", "Each charge's spin was chosen at a k-point that splits degenerate levels, and in PBEsol unless another came close there, so a higher one may be the true one. Only its likeliest places were calculated, so a lower one may have been missed. Only the nearest neighbours are listed, so longer bonds may be left out. HSE06 often makes so wide a gap too narrow, by a few tenths of an eV or, in the widest, by over 2 eV, so levels may lie further from one edge or both than is given, and one just inside the true gap may be missed. The edges' error also passes into the formation energies of charged states, and of those with a shallow or localised carrier.", "The remaining notes are on the crystal's structure and ground state.", "The crystal lies 19 meV per atom above another structure of this formula, a measured one (COD 2300211) in space group C2/c."], "on_the_method": {"known_error": "This sort of defect wasn't checked systematically, but donors' levels deeper than 0.1 eV were 0.4 eV from measured ones on average, and anion vacancies' 0.6 eV; formation energies were 0.5 eV off for Schottky and Frenkel pairs, nearly all in halides, and a like calculation of neutral oxygen vacancies was 0.8 eV off."}}, "run_times": {"this_property": ["Our DFT code, r²SCAN single point (32 atoms, 24 k-points): 24 s on 4 vCPUs (AMD EPYC).", "Our DFT code, HSE06 single point with band energies (32 atoms, 18 k-points, bands at 2 k-points): 2.9 min on 16 vCPUs (AMD EPYC).", "Our DFT code, r²SCAN single point with band energies (32 atoms, 54 k-points, bands at 4 k-points): 13 s on 16 vCPUs (AMD EPYC).", "Our DFT code, r²SCAN DFPT Γ-point phonons, permittivity and Born charges with their ground state (32 atoms, 24 k-points, further k-points of its own for the field's response): 2.2 min on 16 vCPUs (AMD EPYC).", "pydefect, finite-size charge corrections, 18 runs: 2 to 4 s each on 4 vCPUs, summing to 43 s.", "Its runs, timed or not, include those on the perfect crystal, and any on an element, but not those behind its hull of competing phases."]}}